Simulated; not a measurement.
{"formula": "BaAg5In7", "space_group": "Imm2", "property": "plasma frequency and Fermi velocity", "method": {"name": "r²SCAN", "program": "The DFT code and BoltzTraP2 26.3.1", "known_error": "In our tests on 28 metals, its plasma frequencies missed the measured ones by 13% in the median and were mostly too high, most of all in the magnets Fe and FeSn, at 1.7 and 2.6 times the measured."}, "notes": ["BoltzTraP2 interpolated the bands from 832 irreducible k-points. The sums over the Fermi surface are at 300 K, without spin–orbit coupling. The plasma frequency is Drude's, unscreened. All electrons are taken to have one mean free path λ, which isn't calculated. Correlations that make electrons heavier are left out."], "values": {"plasma_frequency_eV": 4.6, "rms_fermi_velocity_1e5_m_per_s": 8.07, "resistivity_times_mean_free_path_1e-16_ohm_m2": 19.8, "lowest_plasma_frequency_eV": 4.47, "highest_plasma_frequency_eV": 4.67, "resistivity_times_mean_free_path_along_best_axis_1e-16_ohm_m2": 18.9, "resistivity_times_mean_free_path_along_worst_axis_1e-16_ohm_m2": 21.4}, "structure": {"cell": {"a": 5.878, "b": 10.063, "c": 9.997}, "sites": [["Ba", "2a", 0, 0, 0], ["Ag", "2b", 0, 0.5, 0.2757], ["Ag", "8e", 0.2482, 0.2471, 0.7485], ["In", "2a", 0, 0, 0.351], ["In", "2a", 0, 0, 0.6515], ["In", "2b", 0, 0.5, 0.7289], ["In", "4d", 0, 0.288, 0.4932], ["In", "4d", 0, 0.3495, 0.0085]], "relaxed_in": "r²SCAN", "starting_structure": "a calculated one from the Alexandria database"}, "ground_state": {"method": "r²SCAN", "program": "dft", "energy_above_hull_meV_per_atom": 26, "magnetic_order": "none"}, "notes_on_the_results": {"notes": ["The plasma frequency is 4.67 eV along b, 4.66 along a and 4.47 along c, with a root mean square of 4.60. On their own k-mesh, these sums have 0.28 states per eV and atom at the Fermi level.", "The resistivity times λ is 18.9 × 10⁻¹⁶ Ω m² along b, 19.3 along a and 21.4 along c, with a harmonic mean of 19.8."]}, "run_times": {"this_property": ["r²SCAN single point with band energies, 7 runs (13 atoms, 160 k-points): from 16 s (bands at 51 k-points) to 74 s (bands at 320 k-points) on 16 vCPUs (AMD EPYC), summing to 6.4 min.", "BoltzTraP2, band interpolation and Boltzmann transport, 4 runs (13 atoms): from 5 s (5 bands, 51 irreducible k-points) to 12 s (6 bands, 832 irreducible k-points) on 4 vCPUs (AMD EPYC), summing to 32 s.", "Together these used 1.7 vCPU-hours."]}}